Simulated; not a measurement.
{"formula": "LaMg4Si2", "space_group": "P4_2/mnm", "property": "orbital make-up of the electronic states", "method": {"name": "r²SCAN, with Löwdin's projections of the states", "program": "our DFT code", "known_error": "In our tests on 61 crystals, our DFT code and VASP agreed within 0.05 eV on a centre and 1 point on a share nine times in ten, but another choice of orbitals often changes a share by 10 to 60% of itself, and typically moves a centre by 0.1 eV, or by 0.3 for an early metal's d and 0.7 for a metal's p."}, "notes": ["Our DFT code projects the states on free atoms' orbitals, made orthogonal by Löwdin's method, and our own script averages over energy, so counts and shares are approximate.", "A shell's centre is the mean energy of the middle 80% of its filled states, over all its element's atoms, and its marks are the means around their 10% and 90% points. Its count includes its share of the bonds, so a formally empty shell has one too.", "Energies are from the Fermi level, and states are counted down to −12 eV, or −17 for La 5d and Si 3p. A shell may have gaps between its marks, so its centre is a mean and needn't be a level. Weight in a distant band can pull a mark far out, and the centre too.", "Densities of states are of both spins, and are converged to about 5%, except beside narrow peaks and in dips. Those at the Fermi level are averaged over about 0.1 eV, so beside a steep edge they take in its tail.", "The d shell of La is wide enough to take in part of the neighbours' states, so its weight in the filled states and at the Fermi level can be too high.", "The f shell of La is empty in the free atom, so its count is mixed in from other states, and its weight in the filled states and at the Fermi level depends much on the projection."], "caution": "Some of these results are doubtful; see the notes after them.", "values": {"filled_shells": {"La 5d": {"electrons_per_atom": 2.5, "centre_eV": -2.19, "lower_mark_eV": -6.5, "upper_mark_eV": -0.4}, "La 4f": {"electrons_per_atom": 0.2, "centre_eV": -1.59, "lower_mark_eV": -4.2, "upper_mark_eV": -0.2}, "Si 3p": {"electrons_per_atom": 3.9, "centre_eV": -2.65, "lower_mark_eV": -4.6, "upper_mark_eV": -1.2}}, "states_at_the_fermi_level_per_eV_per_atom": 0.33, "mean_states_per_eV_per_atom_in_ranges_from_the_fermi_level": {"−1.5 to 0 eV": 0.35, "−0.3 to 0 eV": 0.28, "0 to 0.3 eV": 0.36, "0 to 1.5 eV": 0.53}, "shares_at_the_fermi_level_percent": {"La 5d": 40, "Si 3p": 16, "La 4f": 4, "the rest": 40}, "states_at_the_fermi_level_per_eV_per_atom_of_its_element": {"La 5d": 0.91, "La 4f": 0.088, "Si 3p": 0.19}}, "structure": {"cell": {"a": 8.455, "c": 4.276}, "sites": [["La", "2a", 0, 0, 0], ["Mg", "8i", 0.1618, 0.5914, 0], ["Si", "4f", 0.2957, 0.2957, 0]], "relaxed_in": "r²SCAN", "starting_structure": "a calculated one from the Alexandria database"}, "ground_state": {"method": "r²SCAN", "program": "our DFT code", "energy_above_hull_meV_per_atom": 43, "magnetic_order": "none"}, "notes_on_the_results": {"notes": ["Within 1.5 eV of the Fermi level the density of states, per eV and atom and averaged over about 0.1 eV, is highest (0.91) at the upper end of that range. Within 1.5 eV of the Fermi level it is lowest (0.26) at −0.25 eV.", "The rest of the states lies in shells that aren't named, such as most elements' outer s, or in no orbital, as between the atoms. At the Fermi level it is so large that the named shells are a poor description. Most metals' empty p shells aren't projected on, so their neighbours' counts and shares take in part of that weight."]}, "run_times": {"this_property": ["Our DFT code, r²SCAN single point with density of states (14 atoms, 200 k-points, 960-point k-mesh for the density of states): 19 s on 16 vCPUs (AMD EPYC)."]}}